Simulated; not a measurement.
{"material": "amorphous Si₂N₂O", "defect": "In in place of Si", "method": "These results are calculated by density functional theory, in the hybrid HSE06 unless a key names another functional. The film is modelled by 6 periodic cells, with no surface, which were chosen from 32 for a low energy, a wide gap and few dangling bonds. First the learned potential PET-MAD-S 1.6 quenched 1 from the melt at about 60 K/ps, with springs to keep hot anions from pairing; learned NEP potentials quenched 5 from the melt at about 4 K/ps and a chosen density, with springs against gas molecules, and the learned PET-MAD-S 1.6 annealed those. r²SCAN then aged each by keeping whichever of over 100 local disturbances lowered it, and r²SCAN+rVV10 relaxed it to zero stress. Plain r²SCAN then relaxed its atoms once more. Each site is a random Si atom of a cell. The film only relaxes about the defect, and isn't melted or annealed with it, so an impurity that was there during growth may be bonded otherwise. Our plane-wave PAW DFT code relaxed each charge at fixed volume and spin, first in r²SCAN (500 eV) from distorted starts and from the neighbouring charges' structures, and then in HSE06 (450 eV) from the best of those, at the k-point (¼, ¼, ¼), with Γ too for the band edges. Spin–orbit coupling and zero-point motion are left out. Charged cells have Kumagai and Oba's correction, and vertical levels that of Gake et al., both in our own code, with the film's dielectric constants from perturbation theory in r²SCAN, at Γ in one to three of its cells.", "known_error": "In our tests, mostly on vacancies, H and main-group guests in oxides and nitrides, a site's thermodynamic level in HSE06 moved by 0.05 eV in VASP at the same structures (root mean square), by 0.2 in a cell four times as large, and by 0.2 with 60% more starts, which moved a mean of six sites by 0.1. Most hardly moved, and a few by 1 eV or more. Those starts moved HSE06's vertical levels by 0.4 eV, and formation energies in both HSE06 and r²SCAN by 0.2, apart from two sites in Si₃N₄. Where we compared them, HSE06's gaps of such cells lay from about 1.5 eV under measured ones (SiO₂ and AlN) to about 1 over (Nb₂O₅), so whether a level near an edge is in a real film's gap isn't settled.", "check_against_measurements": "We found no measured level of an identified defect in an amorphous nitride. In HSE06, eleven vertical levels in amorphous oxides were 0.9 eV from measured absorption, photoemission and detrapping energies (root mean square), which misses our bar of 0.6, though an absorption also has the attraction that these leave out. The error in a change was 1.2 eV, against 2.1 for predicting none. HSE06's thermodynamic levels in two silicate glasses failed against redox potentials in melts: under 80% of pairs were in order, and changes were worse than predicting none. A melt compensates each charge and these cells don't, and the errors follow the defect's charge, by about 1 eV for each unit.", "definitions": "A level is the Fermi level at which two relaxed charges are equal in energy, whatever barrier lies between them. A vertical level keeps the atoms of its first charge, and has no attraction between electron and hole. Each method's edges are its own highest filled and lowest empty levels of the same cell with nothing added. They can be tail states, and they and the film's own traps can lie on the miscoordinated atoms that a fast quench leaves. U is the level at which a charge gains an electron less that at which it loses one. It is given only at sites where every carrier is on or beside the defect, and the spin on the In changes in both steps with no bond between anions made or broken, so its mean needn't be the difference of the mean levels. A carrier counts as spread if under about half of it lies in a sphere of 15 atoms' volume. So small a cell can't hold a shallow, hydrogen-like state. A state with no unpaired electron is spin-restricted. Each method has its own state of each charge, which is the lowest that it found, except that one with a spread carrier has to be 0.7 eV lower to count, and one with a carrier trapped elsewhere 0.5 eV. Charges that weren't tried can be lower, as the film itself can trap further carriers. A bond is any contact within 0.45 Å of the covalent radii's sum that no third atom bridges at over 80°. Formation energies have the Fermi level at the method's own valence edge, and exchange atoms with tetragonal In and Si. They leave out what the glass itself gained, where undoing the defect shows a gain. If the In held all the change, its formal valence would be the charge plus 4. An atom's spin or share is that in its Voronoi cell.", "charges_tried": ["0", "−1", "−2"], "charges_left_out_as_too_large_for_the_cell": ["−3"], "site": "1 of 6", "place_angstrom": [6.59, 6.4, 2.18], "bonds_of_the_Si_that_was_there_in_r2scan": "O at 1.64, O at 1.66, N at 1.74, N at 1.74 Å", "the_host_cells_atoms_by_number_of_bonds_in_r2scan": {"N": {"3": 44}, "O": {"2": 22}, "Si": {"4": 44}}, "structure_before_relaxing_made_from_the_r2scan_host": {"lattice_angstrom": [[11.022, -0.137, 0.061], [-0.137, 10.921, 0.035], [0.061, 0.035, 10.791]], "positions_angstrom": {"N1": [3.45, 0.89, 3.95], "N2": [7.99, 3.3, 9.17], "N3": [1.53, 9.65, 4.34], "N4": [6.12, 5.06, 7.89], "N5": [3.49, 0.44, 9.02], "N6": [10.26, 2.83, 3.14], "N7": [5.55, 7.4, 6.23], "N8": [6.37, 1.04, 4.39], "N9": [5.03, 4.61, 10.49], "N10": [3.64, 9.05, 10.58], "N11": [4.93, 0.68, 6.58], "N12": [4.88, 2.7, 8.5], "N13": [4.54, 2.79, 2.05], "N14": [6.62, 2.12, 0.44], "N15": [1.38, 8.79, 1.58], "N16": [0.16, 9.2, 6.72], "N17": [6.08, 4.74, 2.17], "N18": [4.64, 6.94, 9.14], "N19": [0.5, 1.02, 10.42], "N20": [4.67, 9.4, 4.94], "N21": [1.73, 7.89, 9.53], "N22": [10.86, 1.03, 7.78], "N23": [0.22, 6.28, 5.93], "N24": [6.95, 2.76, 6.6], "N25": [2.53, 2.38, 7.16], "N26": [7.3, 9.43, 4.46], "N27": [10.36, 9.59, 9.31], "N28": [8.84, 5.11, 7.34], "N29": [10.56, 7.89, 3.03], "N30": [3.05, 0.75, 0.91], "N31": [2.53, 7.8, 6.18], "N32": [8.3, 6.75, 2.13], "N33": [10.37, 7.36, 0.24], "N34": [9.1, 0.98, 10.05], "N35": [9.21, 7.87, 5.26], "N36": [0.75, 1.43, 5.12], "N37": [8.6, 5.72, 10.04], "N38": [2.05, 6.96, 3.7], "N39": [0.64, 3.85, 7.04], "N40": [9.26, 0.19, 4.24], "N41": [9.79, 4.44, 0.94], "N42": [3.1, 6.57, 0.95], "N43": [4.09, 9.12, 7.78], "N44": [10.11, 7.2, 8.21], "O45": [8.88, 10.09, 6.84], "O46": [9.87, 9.85, 1.2], "O47": [10.54, 3.34, 9.5], "O48": [2.37, 10.61, 6.56], "O49": [6.84, 0.93, 8.58], "O50": [6.06, 7.17, 3.55], "O51": [3.49, 4.93, 3.18], "O52": [5.25, 3.57, 4.64], "O53": [3.29, 4.76, 8.22], "O54": [2.64, 5.07, 5.75], "O55": [0.96, 5.16, 2.22], "O56": [7.74, 3.3, 3.99], "O57": [2.48, 2.73, 9.91], "O58": [1.22, 2.88, 1.32], "O59": [0.76, 0.7, 2.84], "O60": [7.61, 0.08, 2.02], "O61": [5.17, 0.2, 2.26], "O62": [9.73, 3.52, 5.61], "O63": [5.55, 10.76, 10.72], "O64": [5.86, 6.99, 0.84], "O65": [9.43, 5.41, 3.97], "O66": [7.38, 7.38, 8.23], "Si67": [5.92, 6.76, 7.84], "Si68": [9.25, 3.81, 4.11], "Si69": [10.39, 4.69, 6.56], "Si70": [5.65, 3.52, 0.91], "Si71": [5.9, 1.73, 7.52], "Si72": [6.59, 2.67, 4.93], "Si73": [6.31, 0.56, 1.16], "Si74": [4.82, 4.06, 3.15], "Si75": [1.79, 0.45, 4.12], "Si76": [10.37, 7.54, 6.53], "Si77": [-0.01, 8.1, 9.4], "Si78": [3.89, 10.71, 10.58], "Si79": [7.62, 0.06, 3.66], "Si80": [3.29, 2.1, 8.67], "Si81": [8.79, 9.6, 5.28], "Si82": [3.92, 1.23, 2.32], "Si83": [9.26, 6.14, 0.75], "Si84": [4.81, 4.37, 8.78], "Si85": [4.87, 0.24, 4.88], "Si86": [9.22, 4.12, 10.12], "Si87": [6.03, 8.3, 4.73], "Si88": [10.08, 10.69, 10.61], "Si89": [1.87, 6.44, 5.35], "Si90": [4.15, 8.36, 6.25], "Si91": [1.65, 9.28, 5.99], "Si92": [9.28, 7.0, 3.66], "Si93": [0.86, 2.12, 6.69], "Si94": [7.5, 4.04, 7.65], "Si95": [10.61, 1.26, 3.86], "Si96": [2.34, 4.12, 7.06], "Si97": [3.67, 10.72, 7.55], "Si98": [4.69, 6.29, 10.82], "Si99": [10.53, 1.73, 9.34], "Si100": [10.69, 8.48, 1.47], "Si101": [2.33, 8.04, 0.41], "Si102": [8.66, 6.42, 8.5], "Si103": [7.6, 1.76, 9.76], "Si104": [0.05, 3.86, 1.82], "Si105": [10.28, 10.24, 7.7], "Si106": [1.23, 8.39, 3.25], "Si107": [1.76, 1.75, 0.3], "Si108": [2.42, 5.86, 2.42], "Si109": [3.47, 8.23, 9.07], "In110": [6.59, 6.4, 2.18]}}, "gap_in_hse06_ev": 5.14, "gap_in_r2scan_ev": 4.16, "levels": [{"charges": "0/−1", "above_valence_edge_in_hse06_ev": 0.77, "below_conduction_edge_in_hse06_ev": 4.36, "above_valence_edge_in_r2scan_ev": 0.3, "notes_on_hse06": ["Here a carrier lies mainly on the film's atoms beyond the defect's first neighbours at charge 0, in a trap that the film has anyway or that the defect made."]}, {"charges": "−1/−2", "above_valence_edge_in_hse06_ev": 4.97, "below_conduction_edge_in_hse06_ev": 0.17, "above_valence_edge_in_r2scan_ev": 4.2, "notes_on_hse06": ["Here a carrier lies mainly on the film's atoms beyond the defect's first neighbours at charge −2, in a trap that the film has anyway or that the defect made."]}], "states_in_hse06": [{"charge": "0", "unpaired_electrons": 1, "carriers": "some trapped elsewhere in the film", "lowest_of_the_charges_tried_at_fermi_levels": "below 0.77 eV", "formation_energy_in_r2scan_ev": 5.79, "bonds_of_the_added_In": "O at 1.99, O at 2.00, N at 2.04, N at 2.05 Å", "atoms_with_most_spin": [{"atom": "N10", "spin": 0.54, "from_the_added_atom_angstrom": 4.8, "bonds": "Si at 1.73, Si at 1.73, Si at 1.75 Å"}, {"atom": "N21", "spin": 0.36, "from_the_added_atom_angstrom": 6.2, "bonds": "Si at 1.80, Si at 1.81, Si at 1.81 Å"}], "unpaired_electrons_tried_in_either_method": [1], "starts": {"HSE06": 3, "r²SCAN": 14}, "largest_force_ev_per_angstrom": 0.013, "relaxed_positions_of_atoms_that_moved_over_0.15_angstrom": {"N13": [4.38, 2.7, 1.97], "N14": [6.52, 1.99, 0.39], "N17": [6.06, 4.45, 2.08], "N18": [4.55, 6.87, 9.02], "N29": [10.73, 7.91, 3.09], "N32": [8.66, 6.92, 2.08], "N33": [10.56, 7.34, 0.21], "O50": [5.89, 7.26, 3.7], "O63": [5.47, 10.61, 10.74], "O64": [5.68, 7.14, 0.54], "Si70": [5.54, 3.4, 0.84], "Si83": [9.43, 6.15, 0.75], "Si92": [9.43, 7.02, 3.65]}}, {"charge": "−1", "unpaired_electrons": 0, "lowest_of_the_charges_tried_at_fermi_levels": "above 0.77 eV and below 4.97 eV", "formation_energy_in_r2scan_ev": 6.09, "correction_included_in_hse06_ev": 0.16, "bonds_of_the_added_In": "O at 1.99, O at 1.99, N at 2.04, N at 2.04 Å", "unpaired_electrons_tried_in_either_method": [0], "starts": {"HSE06": 1, "r²SCAN": 7}, "largest_force_ev_per_angstrom": 0.01, "relaxed_positions_of_atoms_that_moved_over_0.15_angstrom": {"N13": [4.39, 2.7, 1.96], "N17": [6.06, 4.46, 2.1], "N18": [4.54, 6.88, 9.02], "N29": [10.72, 7.92, 3.09], "N32": [8.65, 6.9, 2.09], "N33": [10.53, 7.34, 0.21], "O50": [5.88, 7.28, 3.71], "O64": [5.75, 7.12, 0.51], "Si70": [5.55, 3.43, 0.84], "Si83": [9.42, 6.14, 0.75], "Si92": [9.43, 7.02, 3.65]}}, {"charge": "−2", "unpaired_electrons": 1, "carriers": "some trapped elsewhere in the film", "lowest_of_the_charges_tried_at_fermi_levels": "above 4.97 eV", "formation_energy_in_r2scan_ev": 10.29, "correction_included_in_hse06_ev": 0.82, "bonds_of_the_added_In": "O at 2.00, O at 2.01, N at 2.04, N at 2.07 Å", "atoms_with_most_spin": [{"atom": "Si92", "spin": 0.48, "from_the_added_atom_angstrom": 2.9, "bonds": "O at 1.69, N at 1.73, N at 1.81, N at 1.97 Å"}, {"atom": "N32", "spin": 0.11, "from_the_added_atom_angstrom": 2.0, "bonds": "Si at 1.67, Si at 1.81, In at 2.04 Å"}, {"atom": "N35", "spin": 0.1, "from_the_added_atom_angstrom": 4.4, "bonds": "Si at 1.69, Si at 1.72, Si at 1.97 Å"}], "other_minima": [{"uncorrected_energy_over_this_in_hse06_ev": 0.83, "unpaired_electrons": 1, "carriers": "on or beside the defect"}], "unpaired_electrons_tried_in_either_method": [1], "starts": {"HSE06": 3, "r²SCAN": 12}, "largest_force_ev_per_angstrom": 0.028, "relaxed_positions_of_atoms_that_moved_over_0.15_angstrom": {"N13": [4.4, 2.72, 1.98], "N16": [0.29, 9.2, 6.84], "N17": [6.04, 4.51, 2.12], "N20": [4.68, 9.5, 5.06], "N32": [8.67, 6.87, 1.92], "N33": [10.56, 7.29, 0.18], "N35": [9.33, 7.99, 5.37], "O50": [5.61, 7.46, 3.58], "O64": [5.78, 7.11, 0.54], "Si83": [9.43, 6.08, 0.66]}}]}